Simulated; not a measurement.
{"formula": "Sr2RuO4", "space_group": "I4_1/acd", "property": "electric field gradients and quadrupole couplings", "method": {"name": "r²SCAN", "program": "dft", "known_error": "In our tests on 74 crystals, none a known magnet or with a U, 83 quadrupole couplings lay typically 10% from the measured ones, but small ones can be far off, and in four salts with nearly degenerate d orbitals Fe's Mössbauer splittings were mostly 1.6 to 3 times too large."}, "notes": ["The gradients are for atoms at rest. Vzz is the tensor's principal value of largest size. A coupling is the size of eQVzz/h, for the isotope's tabulated quadrupole moment Q (Stone, IAEA, INDC(NDS)-0833, 2021). A site's number counts its element's sites in the structure's order.", "The gradients are those of the magnetic state, whose order, uneven filling of the orbitals or slight distortion can give a site a gradient or an asymmetry that the structure's symmetry forbids. Where it makes a site's atoms differ, the largest is given. An NQR line leaves out the hyperfine field of that order, which would split it.", "The remaining notes are on the crystal's structure and ground state.", "Without a U, r²SCAN can turn an insulating oxide or halide with moments into a metal.", "r²SCAN can give a metal moments that are too large, or that the real one lacks, and can choose the wrong order."], "caution": "Some of these results are doubtful; see the notes after them.", "values": {"sites": {"Sr": {"Vzz_1e21_V_per_m2": 4.56, "asymmetry": 0.96, "isotope": "87Sr", "quadrupole_coupling_size_MHz": 33.6, "highest_NQR_line_MHz": 5.16}, "Ru": {"Vzz_1e21_V_per_m2": null}, "O1": {"Vzz_1e21_V_per_m2": 6.47, "asymmetry": 0.01, "Vzz_axis": "along c (towards a neighbouring Ru)", "isotope": "17O", "quadrupole_coupling_size_MHz": 4.01, "highest_NQR_line_MHz": 1.2}, "O2": {"Vzz_1e21_V_per_m2": 8.98, "asymmetry": 0.02, "Vzz_axis": "at right angles to c (towards a neighbouring Ru)", "isotope": "17O", "quadrupole_coupling_size_MHz": 5.56, "highest_NQR_line_MHz": 1.67}}}, "structure": {"origin_choice": 2, "cell": {"a": 5.468, "c": 25.71}, "sites": [["Sr", "16d", 0, 0.25, 0.051], ["Ru", "8a", 0, 0.25, 0.375], ["O", "16d", 0, 0.25, 0.2947], ["O", "16f", 0.2168, 0.4668, 0.125]], "relaxed_in": "r²SCAN", "starting_structure": "a calculated one from the Alexandria database"}, "ground_state": {"method": "r²SCAN", "program": "dft", "energy_above_hull_meV_per_atom": 0, "magnetic_order": "antiferromagnetic", "kind_of_order_is_decided_in_this_method": false}, "notes_on_the_results": {"notes": ["In 10²¹ V/m², Vzz comes out as −1.54 (asymmetry 0.03) at Ru. That isn't given as a value, since it changes much with the k-points.", "By Löwdin's projections, O1's p orbital along the axis of Vzz holds 1.55 electrons, and the two across it 1.72 each on average; O2's p orbital along the axis of Vzz holds 1.50 electrons, and the two across it 1.71 each on average. These counts move charge from anions to cations, so they compare only between sites with like neighbours, and to about 0.03 electron. In our tests such counts followed large changes of a gradient, but not always those of about 10%.", "At Sr, a coarser mesh of k-points may change the gradient by up to a quarter, or by 0.04 × 10²¹ V/m² where it is small.", "Where the asymmetry is near 1, Vzz's sign and axis say little.", "The remaining notes are on the crystal's structure and ground state.", "The magnetic order is undecided, since the lowest states are too close to rank with confidence.", "The ground state leaves out spin–orbit coupling, which is strong on Ru, and can change or remove the moments, and with them the order and any gap."]}, "run_times": {"this_property": ["r²SCAN single point with electric field gradients, 2 runs (56 atoms, spin-polarised): 62 s (64 k-points) and 1.7 min (128 k-points) on 16 vCPUs (AMD EPYC).", "r²SCAN single point (56 atoms, 128 k-points, spin-polarised): 3.0 min on 16 vCPUs (AMD EPYC).", "Together these used 91 vCPU-minutes."]}}